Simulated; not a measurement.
{"formula": "Cu2GaAlTe4", "space_group": "I-4", "property": "point defect", "of": {"defect": "Si on Ga's site"}, "method": {"name": "r²SCAN+rVV10 supercell at one k-point, searched from several starting structures in PBEsol, corrected for its size, and set against HSE06's band edges", "program": "VASP 6.6.1, with our DFT code for the band edges and the permittivity, and pydefect 0.10.1 for the correction", "known_error": "Twenty donors' levels were 0.15 eV from measured ones on average, but the seven deeper than 0.1 eV were 0.4 off and the worst 1.4; formation energies were 0.5 eV off for Schottky and Frenkel pairs, nearly all in halides, and a like calculation of neutral oxygen vacancies was 0.8 eV off."}, "notes": ["Charges from +1 to −1 were calculated, in a supercell of 48 atoms whose images lie 11.2 Å apart. There, at one mean-value k-point, away from Γ, VASP relaxed nine defect structures with PBEsol, and then, with r²SCAN+rVV10, the best at each charge that the defect held. A relaxation stops, often at its first step in the second functional, once it is predicted to gain under 4 meV more in the first or 8 meV in the second, and that gain is counted. One that runs out of steps may have up to 50 meV left. The size correction (after Kumagai and Oba) uses a static permittivity of 11.4 to 12.0 by axis.", "The remaining notes are on the crystal's structure and ground state.", "r²SCAN+rVV10 puts Cu's and Ag's filled d levels too high, so such a compound's gap is typically 0.6 to 1.1 eV too narrow, and can close.", "With spin–orbit coupling a gap in r²SCAN+rVV10 is usually too narrow, so it needn't be nearer the real one than the gap without."], "caution": "Some of these results are doubtful; see the notes after them.", "values": {"host_band_gap_eV": 1.59, "stable_charges": [1, 0, -1], "transition_levels": [{"charges": "+1/0", "above_valence_band_eV": 1.12, "below_conduction_band_eV": 0.47}, {"charges": "0/-1", "above_valence_band_eV": 1.13, "below_conduction_band_eV": 0.45}], "formation_energy_with_fermi_level_at_valence_band_top_eV": {"+1": 0.06, "0": 1.18, "-1": 2.31}, "formation_energy_with_fermi_level_in_mid_gap_eV": 0.86, "growth_for_these_energies": {"favours_the_defect": "most", "chemical_potentials_from_elements_at_0_K_eV": {"Si": -0.02, "Ga": -0.88}, "in_equilibrium_with": ["solid CuAlTe₂ from the Materials Project", "solid Cu₄Si from our own calculations", "solid Si₂Te₃ from our own calculations", "solid Cu₃SiTe₄ from Alexandria"]}, "unpaired_electrons": {"+1": 0, "0": 1, "-1": 0}, "capture_of_a_carrier": {"charge_before": 0, "captures": "hole", "zero_phonon_line_eV": 1.12, "relaxation_energy_eV": 0.18, "mean_phonon_energy_meV": 20, "huang_rhys_factor": 9.3, "classical_barrier_to_nonradiative_capture_eV": 1.18, "emission_peak_if_radiative_eV": 0.93, "emission_width_at_300_K_eV": 0.24}}, "structure": {"cell": {"a": 6.009, "c": 11.95}, "sites": [["Cu", "2a", 0, 0, 0], ["Cu", "2c", 0, 0.5, 0.25], ["Ga", "2b", 0, 0, 0.5], ["Al", "2d", 0, 0.5, 0.75], ["Te", "8g", 0.2395, 0.2497, 0.1253]], "relaxed_in": "r²SCAN+rVV10", "starting_structure": "a calculated one from the Open Quantum Materials Database"}, "ground_state": {"method": "r²SCAN+rVV10", "program": "our DFT code", "energy_above_hull_meV_per_atom": 1, "magnetic_order": "none"}, "notes_on_the_results": {"notes": ["Aligned by the mean electrostatic potential, HSE06's valence-band top lies 0.43 eV below r²SCAN+rVV10's, and its conduction-band bottom 0.18 eV above r²SCAN+rVV10's, whose gap is 0.98 eV with the supercell's settings. These values leave out spin–orbit coupling, which narrows the ground state's gap by 0.16 eV. Unless it is said below, a deep level stays put while those edges move, so its depth changes by that edge's shift.", "At a charge of +1, it has 4 Te at 2.58 Å, where Ga had 4 Te at 2.64 Å. At a charge of 0, with one unpaired electron and 72% of the atoms' spin on one Si and four Te, it has 4 Te at 2.67 Å, where Ga had 4 Te at 2.64 Å. At a charge of −1, it has 2 Cu at 2.66 Å, 3 Te at 2.69 to 2.79 Å and 1 Al at 3.02 Å, where Ga had 4 Te at 2.64 Å (of which 1 Te is now 4.39 Å away), and lies 2.0 Å off the site.", "At a charge of 0 the defect can capture a hole from the valence-band top, which frees 1.12 eV. The atoms then move, by 2.7 amu^½ Å in mass-weighted distance, and give 0.18 eV to phonons, so the emission peaks at 0.93 eV. Of that relaxation, 0.02 eV is the correction for the cell's size, mostly for the ions' polarisation beyond it. The motion and its forces are only those within the cell. By the forces that set off that motion, the phonons' mean energy is 20 meV, and so the Huang–Rhys factor is 9.3. That makes the band 0.14 eV wide at half its height in the cold, and 0.24 eV at 300 K. The two states' parabolas cross 1.2 eV up, which is the classical barrier to capture without light. Any error in HSE06's gap passes into these energies. Stiff modes rule the phonons' mean energy, so the Huang–Rhys factor is a lower bound. In our tests in GaN, this method's emission peaks were 0.15 to 0.9 eV too low.", "These further numbers aren't settled. At a charge of 0 the search for a trapped electron found one that is bound by 0.49 eV, but only 20% of it lies on its leading atom. The distortion that traps the electron costs 0.22 eV, so that its light would peak at 0.88 eV.", "The charge 0 is stable by only 0.01 eV, which is within this method's error, so it may not be stable at all. At a charge of −1 it has moved so far that it is really an interstitial beside a vacancy. Only the nearest neighbours are listed, so longer bonds may be left out."]}, "run_times": {"this_property": ["Our DFT code, r²SCAN single point, 2 runs (8 atoms): 13 s (4×4×4 k-mesh) and 22 s (200 k-points) on 4 vCPUs.", "Our DFT code, r²SCAN single point with band energies, 3 runs (8 atoms): from 12 s (5×5×5 k-mesh, bands at 4 k-points) to 27 s (4×4×4 k-mesh, bands at 62 k-points) on 4 vCPUs (AMD EPYC), summing to 55 s.", "Our DFT code, HSE06 single point with band energies (8 atoms, 75 k-points, bands at 4 k-points): 96 s on 16 vCPUs (AMD EPYC).", "Our DFT code, r²SCAN DFPT Γ-point phonons, permittivity and Born charges with their ground state (8 atoms, 5×5×5 k-mesh, 8×8×8 k-mesh for the density and further k-points of its own for the field's response): 89 s on 16 vCPUs (AMD EPYC).", "pydefect, finite-size charge corrections, 13 runs: 2 to 3 s each on 4 vCPUs, summing to 27 s.", "Its runs, timed or not, include those on the perfect crystal, and any on an element, but not those behind its hull of competing phases."]}}